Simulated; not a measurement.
{"formula": "CuMgF4", "space_group": "I4/mcm", "property": "Bader charges", "method": {"name": "r²SCAN+U (U = 3 eV on Cu), with Bader's analysis of the density", "program": "our DFT code", "known_error": "In our tests on over 100 crystals, our DFT code's and VASP's mean charges of an element differed by 0.01 e in the median, and by about 0.3 e at most, in perchlorates, where our DFT code's match a calculation with all the electrons."}, "notes": ["A Bader charge is not an oxidation state: in a salt it's usually smaller, and in an alloy it also counts how the atoms share the space.", "Our own script averages the atoms' charges, and gives any maximum of the density on a bond between two like atoms of a non-metal or metalloid to those atoms.", "The remaining notes are on the crystal's structure and ground state.", "In our tests on five chlorides and bromides, the gap in r²SCAN with a U was up to 1.5 eV too narrow. We have tested no fluoride, whose gap may be several eV too narrow.", "r²SCAN+U can choose the wrong magnetic order, or give one to a crystal that really has none."], "values": {"mean_charges_e": {"Cu": 1.43, "Mg": 1.82, "F": -0.81}, "mean_basin_volumes_Å3": {"Cu": 9.2, "Mg": 4.8, "F": 12.1}}, "structure": {"cell": {"a": 5.01, "c": 9.922}, "sites": [["Cu", "4d", 0, 0.5, 0], ["Mg", "4a", 0, 0, 0.25], ["F", "16l", 0.1922, 0.6922, 0.134]], "relaxed_in": "r²SCAN+U (U = 3 eV on Cu)", "starting_structure": "a calculated one from the Materials Project"}, "ground_state": {"method": "r²SCAN+U", "program": "our DFT code", "energy_above_hull_meV_per_atom": 76, "magnetic_order": "antiferromagnetic"}, "run_times": {"this_property": ["Our DFT code, r²SCAN+U single point with Bader charges (24 atoms, 144 k-points, spin-polarised): 26 s on 16 vCPUs (AMD EPYC)."]}}